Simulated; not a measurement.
{"formula": "CoRuS2", "space_group": "P-4m2", "property": "orbital make-up of the electronic states", "method": {"name": "r²SCAN+rVV10, with Löwdin's projections of the states", "program": "our DFT code", "known_error": "In our tests on 61 crystals, our DFT code and VASP agreed within 0.05 eV on a centre and 1 point on a share nine times in ten, but another choice of orbitals often changes a share by 10 to 60% of itself, and typically moves a centre by 0.1 eV, or by 0.3 for an early metal's d and 0.7 for a metal's p."}, "notes": ["Our DFT code projects the states on free atoms' orbitals, made orthogonal by Löwdin's method, and our own script averages over energy, so counts and shares are approximate.", "A shell's centre is the mean energy of the middle 80% of its filled states, over all its element's atoms, and its marks are the means around their 10% and 90% points. Its count includes its share of the bonds, so a formally empty shell has one too.", "Energies are from the Fermi level, and states are counted down to −12 eV, or −17 for S 3p. A shell may have gaps between its marks, so its centre is a mean and needn't be a level. Weight in a distant band can pull a mark far out, and the centre too.", "Densities of states are of both spins, and are converged to about 5%, except beside narrow peaks and in dips. Those at the Fermi level are averaged over about 0.1 eV, so beside a steep edge they take in its tail.", "The rest of the states lies in shells that aren't named, such as most elements' outer s, or in no orbital, as between the atoms. Most metals' empty p shells aren't projected on, so their neighbours' counts and shares take in part of that weight.", "The remaining notes are on the crystal's structure and ground state.", "r²SCAN puts the magnetic metals Cr, Fe and Co too low in energy beside many of their compounds, so this crystal's energy above the hull may be too high."], "values": {"filled_shells": {"Co 3d": {"electrons_per_atom": 7.9, "centre_eV": -2.29, "lower_mark_eV": -5.2, "upper_mark_eV": -1.1}, "Ru 4d": {"electrons_per_atom": 7.1, "centre_eV": -3.83, "lower_mark_eV": -6.9, "upper_mark_eV": -1.3}, "S 3p": {"electrons_per_atom": 4.3, "centre_eV": -5.68, "lower_mark_eV": -7.2, "upper_mark_eV": -2.6}}, "states_at_the_fermi_level_per_eV_per_atom": 0.33, "mean_states_per_eV_per_atom_in_ranges_from_the_fermi_level": {"−1.5 to 0 eV": 0.55, "−0.3 to 0 eV": 0.29, "0 to 0.3 eV": 0.39, "0 to 1.5 eV": 0.9}, "shares_at_the_fermi_level_percent": {"S 3p": 32, "Co 3d": 31, "Ru 4d": 29, "the rest": 8}, "states_at_the_fermi_level_per_eV_per_atom_of_its_element": {"Co 3d": 0.41, "Ru 4d": 0.39, "S 3p": 0.21}}, "structure": {"cell": {"a": 3.681, "c": 4.961}, "sites": [["Co", "1a", 0, 0, 0], ["Ru", "1b", 0.5, 0.5, 0], ["S", "2g", 0, 0.5, 0.2556]], "relaxed_in": "r²SCAN+rVV10", "starting_structure": "a calculated one from the Alexandria database"}, "ground_state": {"method": "r²SCAN+rVV10", "program": "our DFT code", "energy_above_hull_meV_per_atom": 189, "magnetic_order": "none"}, "notes_on_the_results": {"notes": ["Within 1.5 eV of the Fermi level the density of states, per eV and atom and averaged over about 0.1 eV, is highest (1.65) at −1.45 eV. It stays above half of that from −2.43 to −1.23 eV, which reaches beyond those 1.5 eV. Within 1.5 eV of the Fermi level it is lowest (0.24) at −0.40 eV."]}, "run_times": {"this_property": ["Our DFT code, r²SCAN+rVV10 single point with density of states (4 atoms, 700 k-points, 4,212-point k-mesh for the density of states): 30 s on 4 vCPUs (AMD EPYC)."]}}